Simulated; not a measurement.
{"series": "Knocking atoms off bare Al(111), then modified (added F: 12 in the cell, or 14.5 per nm²), along the normal", "what_changes": "the kicked atoms", "about": "These values are gathered from the members' own records, and the series may have further members that aren't given here. A pair of members is compared in the methods that have both. The methods disagree on it if two put it in opposite orders, each by more than any stated margin, and it's otherwise too close to tell if one is within that margin. Signs are counted likewise. A percentage is null where the mean size is within the margin. Agreement between methods doesn't show that they're right.", "quantities": [{"quantity": "the least kick that takes it off, in eV", "methods_and_checks": ["Molecular dynamics in r²SCAN in VASP, on few k-points, with each threshold found to within 3%. Where surfaces are compared, each has one site, chosen for its few bonds to the host, and beside a foreign atom if any is. It needn't be the easiest site. A group's atoms all get the same velocity, and the threshold for a recoil of just one of them could be quite different. A sample was searched again in other functionals. Three thresholds in r²SCAN were checked against electron-beam damage. A threshold's largest part is the energy to free an atom, which was checked by 24 elements' cohesive energies, without zero-point or spin–orbit terms. In r²SCAN those are a mean of 0.36 eV (6%) off, and the differences between elements 0.51 eV (25%), of which 94% have the right sign. The three thresholds meet the marks that were set beforehand, but those differences miss theirs, of 20%, so a comparison between elemental solids is rough."], "members": [{"member": "AlF from atom 57, with 5 bonds to Al and F", "note": "AlF₂ leaves. Its own record lists doubts.", "r²SCAN": 8.1}, {"member": "AlF from atom 59, with 8 bonds to Al and F", "note": "AlF₃ leaves. Its own record lists doubts.", "r²SCAN": 14.5}, {"member": "F from atom 60, with 1 bond to Al", "note": "Its own record lists doubts.", "r²SCAN": 8.52}]}, {"quantity": "the frozen removal energy, in eV", "methods_and_checks": ["In VASP, on few k-points. The energy to take the kicked atoms far away with every atom frozen, theirs and the slab's, as single points on the r²SCAN structure. The slab and the free atoms are each neutral, and each the lowest that a few starting spins led to. The other methods start from r²SCAN's electronic states, and only rVV10 has long-range dispersion. Nothing relaxes, so it's more than a desorption energy. It can't be measured."], "members": [{"member": "AlF from atom 57, with 5 bonds to Al and F", "note": "Its own record lists doubts.", "r²SCAN": 8.13, "r²SCAN+rVV10": 8.31, "PBEsol": 7.57, "RPBE": 6.52}, {"member": "AlF from atom 59, with 8 bonds to Al and F", "note": "Its own record lists doubts.", "r²SCAN": 9.95, "r²SCAN+rVV10": 10.17, "PBEsol": 9.24, "RPBE": 7.66}, {"member": "F from atom 60, with 1 bond to Al", "note": "Its own record lists doubts.", "r²SCAN": 7.05, "r²SCAN+rVV10": 7.07, "PBEsol": 7.25, "RPBE": 6.75}], "agreement": {"margin": 0.1, "all methods": {"on_each_member's_sign": {"agree": 3, "disagree": 0}, "on_each_pair's_order": {"agree": 2, "disagree": 1}}, "r²SCAN+rVV10 against r²SCAN": {"on_each_member's_sign": {"agree": 3, "disagree": 0}, "on_each_pair's_order": {"agree": 3, "disagree": 0}, "mean_difference": 0.14, "mean_absolute_difference_as_percent_of_the_mean_size": 1.7, "mean_absolute_difference_in_changes_between_members_as_percent_of_their_mean_size": 6.9}, "PBEsol against r²SCAN": {"on_each_member's_sign": {"agree": 3, "disagree": 0}, "on_each_pair's_order": {"agree": 3, "disagree": 0}, "mean_difference": -0.357, "mean_absolute_difference_as_percent_of_the_mean_size": 5.8, "mean_absolute_difference_in_changes_between_members_as_percent_of_their_mean_size": 31.4}, "RPBE against r²SCAN": {"on_each_member's_sign": {"agree": 3, "disagree": 0}, "on_each_pair's_order": {"agree": 2, "disagree": 1}, "mean_difference": -1.4, "mean_absolute_difference_as_percent_of_the_mean_size": 16.7, "mean_absolute_difference_in_changes_between_members_as_percent_of_their_mean_size": 68.6}}}]}